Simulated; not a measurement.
{"formula": "TiO", "space_group": "Pmm2", "property": "altermagnetism and spin splitting", "method": {"name": "r²SCAN+U (U = 1.4 eV on Ti)", "program": "dft", "known_error": "Its classing of a given order agreed with a second analysis for all 137 antiferromagnets in our tests, so it is as sure as the calculated order and structure."}, "notes": ["These values belong to the calculated collinear order, which may well not be the real one, and another order would have others.", "The remaining notes are on the crystal's structure and ground state.", "r²SCAN+U can choose the wrong magnetic order, or give one to a crystal that really has none.", "A U can give moments to a compound with one d electron that really has none, as it does the metal SrVO₃, and VO₂, whose ions really pair."], "caution": "The crystal's structure or ground state is in some doubt; see the notes after the results.", "values": {"is_altermagnet": false, "largest_spin_moment_within_a_sphere_μB": 0.6}, "structure": {"cell": {"a": 3.003, "b": 6.55, "c": 3.817}, "sites": [["Ti", "1a", 0, 0, 0], ["Ti", "2h", 0.5, 0.2771, 0.4714], ["O", "1b", 0, 0.5, 0.4697], ["O", "2h", 0.5, 0.2121, 0.9695]], "relaxed_in": "r²SCAN+U (U = 1.4 eV on Ti)", "starting_structure": "a calculated one from the Open Quantum Materials Database"}, "ground_state": {"method": "r²SCAN+U", "program": "dft", "energy_above_hull_meV_per_atom": 75, "magnetic_order": "antiferromagnetic"}, "notes_on_the_results": {"notes": ["In the calculated order, spins are opposed in all of the Ti2–Ti2 pairs at 2.92 Å and in all at 3.00 Å. An element's sites are numbered as they come in the structure. The real crystal's pattern can be another.", "It isn't an altermagnet, since a translation takes one spin's atoms to the other's, which makes the two spins' bands the same at every k-point. None of the orders that were searched is one.", "The remaining notes are on the crystal's structure and ground state.", "Another structure of this formula, one from the Materials Project in space group P-62m, lies 63 meV per atom below the crystal.", "The lowest calculated mixture of competing phases rests on the fitted energy of Ti, with which that metal's compounds are usually off by 0.1 eV for each of its atoms, and seldom by over 0.3. Alloys and other metal-rich compounds of Ti are left out in r²SCAN+U, and one of them might lower the mixture.", "The crystal comes out as a metal with its U, which suits insulators: a U favours moments, and an order of charges or orbitals that would open a gap can be missed."]}}